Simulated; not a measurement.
{"formula": "Mg5Pt4Au", "space_group": "P4/mmm", "property": "surface energy and work function", "of": {"face": "(1 0 0)", "terminations": ["5 Mg, with Pt4Au at 1.50 Å beneath it as cut", "Pt4Au, with 5 Mg at 1.50 Å beneath it as cut"]}, "method": {"name": "r²SCAN on a slab", "program": "dft", "known_error": "In our r²SCAN tests, work functions were 0.2 eV too low on average and up to 0.7 (37 faces of 16 crystals), and five elements' mean surface energies within 21% of measurement; compounds' are untested."}, "notes": ["The surface stress is rough: in our test on one face of a metal, it went from 0.8 to 1.9 N/m with the mesh and the thickness.", "The slab's two sides differ, so its energy and stress are their means, and any pair of numbers is in the order of the terminations.", "The slab is bare and stoichiometric. A learned potential (PET-OMat) chose its cut and starting positions, from which r²SCAN relaxed it, with its middle held. A reconstruction may have been missed, and no other thickness was tried.", "The values leave out spin–orbit coupling."], "values": {"mean_surface_energy_J_per_m2": 1.76, "work_function_eV": [2.76, 4.7], "mean_tensile_surface_stress_averaged_over_directions_N_per_m": 0.9, "outer_atoms_move_out_from_slab_middle_A": [{"Mg": -0.07}, {"Pt": -0.19, "Au": 0.13}]}, "structure": {"cell": {"a": 3.009, "c": 17.495}, "sites": [["Mg", "1a", 0, 0, 0], ["Mg", "2g", 0, 0, 0.1959], ["Mg", "2g", 0, 0, 0.3912], ["Pt", "2h", 0.5, 0.5, 0.0982], ["Pt", "2h", 0.5, 0.5, 0.2951], ["Au", "1d", 0.5, 0.5, 0.5]], "relaxed_in": "r²SCAN", "starting_structure": "a calculated one from the Alexandria database", "slab": {"atoms": 40, "thickness_A": 12.0, "surface_cell": {"a": 3.01, "b": 17.5, "gamma": 90.0}}}, "ground_state": {"method": "r²SCAN", "program": "dft", "energy_above_hull_meV_per_atom": 5, "magnetic_order": "none"}, "notes_on_the_results": {"notes": ["The cut breaks 30.4 Mg–Pt (2.71 to 2.75 Å), 9.5 Mg–Mg (3.01 Å), 7.6 Mg–Au (2.85 Å), 7.6 Pt–Pt (3.01 Å) and 1.9 Au–Au (3.01 Å) bonds per nm², for the two new faces together.", "Another cut of this face gives 1.7 J/m², as the mean of its two sides."]}, "run_times": {"this_property": ["The learned potential PET-OMat, first guess at the structure, which DFT may not use (10 atoms): 8 s on 4 vCPUs (AMD EPYC).", "The learned potential PET-OMat, screening and relaxations of candidate slabs, 3 runs (at most 112 atoms): from 35 s (1 face) to 2.0 min (15 faces) on 16 vCPUs (Intel Xeon), summing to 3.4 min.", "r²SCAN relaxation in a fixed cell, 5 runs (cell with vacuum): from 9 s (10 atoms, 144 k-points, 4 steps) to 2.8 min (40 atoms, 36 k-points, 4 steps) on 16 vCPUs (Intel Xeon), summing to 6.9 min.", "r²SCAN single point (10 atoms, 324 k-points, cell with vacuum): 22 s on 4 vCPUs (Intel Xeon).", "r²SCAN single point, 8 runs: from 10 s (10 atoms, 1,296 k-points) to 3.0 min (40 atoms, 72 k-points, cell with vacuum) on 16 vCPUs (Intel Xeon), summing to 8.1 min.", "Together these used 4.9 vCPU-hours.", "These runs were for 5 cuts of its faces together."]}}